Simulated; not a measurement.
{"formula": "Hf2ON2", "space_group": "I4/mmm", "property": "refractive index and optical absorption", "method": {"name": "r²SCAN by independent particles, moved to HSE06's gap, without excitons, local fields, phonons or spin–orbit coupling", "program": "dft", "known_error": "In our tests on 54 crystals with direct gaps over 1.2 eV, it missed the refractive index measured below the gap by 3% on average, while Abbe numbers were about a quarter too high, and absorption near the edge was often only half the measured."}, "notes": ["The onsets share the error of HSE06's gap. In our tests on 150 semiconductors to which it gave 1 to 4 eV, HSE06 missed the measured gap by 0.3 eV on average, and was up to about 1 eV too narrow in ionic ones.", "The remaining notes are on the crystal's structure and ground state.", "The gap in r²SCAN is typically 20 to 30% too narrow, by our tests."], "caution": "Some of these results are doubtful; see the notes after them.", "structure": {"cell": {"a": 3.991, "c": 10.852}, "sites": [["Hf", "4e", 0, 0, 0.179], ["O", "2a", 0, 0, 0], ["N", "4d", 0, 0.5, 0.25]], "relaxed_in": "r²SCAN", "starting_structure": "a calculated one from the Open Quantum Materials Database"}, "values": {"refractive_index_at_long_wavelengths": 2.18, "electronic_permittivity": 4.75, "refractive_index_at_589_nm": 2.27, "refractive_index_at_589_nm_by_polarisation": {"across c": 2.37, "along c": 2.05}, "birefringence_at_long_wavelengths": 0.248, "birefringence_at_589_nm": 0.319, "abbe_number": 17, "onset_of_direct_absorption_at_1_per_μm_eV": 3.37, "onset_above_band_gap_eV": 0.34, "onset_of_direct_absorption_at_10_per_μm_eV": 3.67, "direct_absorption_at_589_nm_per_μm": 0, "efficiency_of_an_ideal_solar_cell_0.5_μm_thick_by_direct_absorption_percent": 1.6}, "ground_state": {"method": "r²SCAN", "program": "dft", "energy_above_hull_meV_per_atom": 46, "magnetic_order": "none"}, "notes_on_the_results": {"notes": ["Every transition is moved up by 0.70 eV, which makes the least direct gap 3.37 eV, as in HSE06. The band gap in HSE06 is 3.02 eV, and without phonons nothing is absorbed between the two.", "The transition across r²SCAN's least direct gap, at Γ, is allowed: its Kane energy 2|p|²/m is 5.8 eV, as a mean over polarisations (8.7 across c and 0.00 along c). That is summed over the 2 transitions within about 0.03 eV of the lowest.", "Some polarisation reaches 1 per μm at 3.37 eV, and at 5.39 eV all of them do, a spread of 2.02 eV. By axis, it is first reached at 3.37 eV across c and 5.39 eV along c.", "Up to 10 eV, the mean ε₂, smoothed, has peaks of 2.1 at 3.9 eV, 5.2 at 5.5 eV, 6.4 at 8.3 eV and 6.4 at 9.4 eV.", "Sunlight (AM1.5G) offers 1.7 mA/cm² above the band gap of 3.02 eV, of which a film 500 nm thick on a mirror, with no reflection at its front, absorbs 0.7. With only the radiative loss of a perfect absorber with that gap, a film's efficiency would be 1.6%. That counts only direct absorption. With so indirect a gap a real film also absorbs with a phonon's help, as silicon does, and could be far more efficient.", "Spin–orbit coupling, which is left out, narrows the least direct gap by 0.10 eV, and may move the onsets by as much.", "The remaining notes are on the crystal's structure and ground state.", "The crystal's relaxation began in space group C2/m with 5 atoms in the primitive cell, and ended within 0.03 Å of the higher symmetry of space group I4/mmm.", "The crystal lies 46 meV per atom above another structure of this formula, one from the Materials Project in space group P1."]}, "run_times": {"this_property": ["HSE06 single point with band energies (5 atoms, 147 k-points, bands at 6 k-points): 6.0 min on 16 vCPUs (AMD EPYC).", "r²SCAN single point with independent-particle optics, 2 runs (5 atoms, 200 k-points): 6 s (1 k-point for the optics, 20 empty bands) and 90 s (29 empty bands) on 4 vCPUs (AMD EPYC).", "Together these used 1.7 vCPU-hours."]}}